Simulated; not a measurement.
{"series": "Ions by the loss of H from SiH2(NHtBu)ₙ, in the gas", "what_changes": "the number of NHtBu ligands, n", "about": "These values are gathered from the members' own records, and the series may have further members that aren't given here. A pair of members is compared in the methods that have both. The methods disagree on it if two put it in opposite orders, each by more than any stated margin, and it's otherwise too close to tell if one is within that margin. Signs are counted likewise. A percentage is null where the mean size is within the margin. Agreement between methods doesn't show that they're right.", "quantities": [{"quantity": "the threshold at 0 K of dissociative attachment, with the electron on what is lost, in eV", "methods_and_checks": ["A threshold is the least energy that an electron has to bring for the parts at rest, with no barrier or resonance calculated, and a negative one means that the step gives out energy. Single points in PySCF, in a triple-zeta basis with diffuse functions (quadruple zeta for CCSD(T)), on ωB97X-D3(BJ) structures, with a shared spin–orbit shift and, unless the value is vertical, zero-point energy. A member may never have been made. Each ion has the lowest form that any start reached. Other isomers weren't searched for, and may lie lower. Thresholds of attachment aren't checked against measurements."], "members": [{"member": "e⁻ + SiH2 → SiH + H⁻", "ωB97M-V": 2.52, "PBE0-D3(BJ)": 2.5, "r²SCAN-D4": 2.43, "B2GP-PLYP-D3(BJ)": 2.63, "CCSD(T)": 2.52}, {"member": "e⁻ + SiH2(NHtBu) → SiH(NHtBu) + H⁻", "ωB97M-V": 1.26, "PBE0-D3(BJ)": 1.62, "r²SCAN-D4": 1.67, "B2GP-PLYP-D3(BJ)": 1.62, "CCSD(T)": 1.38}, {"member": "e⁻ + SiH2(NHtBu)2 → SiH(NHtBu)2 + H⁻", "ωB97M-V": 3.26, "PBE0-D3(BJ)": 3.17, "r²SCAN-D4": 3.08, "B2GP-PLYP-D3(BJ)": 3.38}], "agreement": {"margin": 0.05, "all methods": {"on_each_member's_sign": {"agree": 3, "disagree": 0}, "on_each_pair's_order": {"agree": 3, "disagree": 0}}, "PBE0-D3(BJ) against ωB97M-V": {"on_each_member's_sign": {"agree": 3, "disagree": 0}, "on_each_pair's_order": {"agree": 3, "disagree": 0}, "mean_difference": 0.0833, "mean_absolute_difference_as_percent_of_the_mean_size": 6.7, "mean_absolute_difference_in_changes_between_members_as_percent_of_their_mean_size": 22.5}, "r²SCAN-D4 against ωB97M-V": {"on_each_member's_sign": {"agree": 3, "disagree": 0}, "on_each_pair's_order": {"agree": 3, "disagree": 0}, "mean_difference": 0.0467, "mean_absolute_difference_as_percent_of_the_mean_size": 9.7, "mean_absolute_difference_in_changes_between_members_as_percent_of_their_mean_size": 29.5}, "B2GP-PLYP-D3(BJ) against ωB97M-V": {"on_each_member's_sign": {"agree": 3, "disagree": 0}, "on_each_pair's_order": {"agree": 3, "disagree": 0}, "mean_difference": 0.197, "mean_absolute_difference_as_percent_of_the_mean_size": 8.4, "mean_absolute_difference_in_changes_between_members_as_percent_of_their_mean_size": 12.5}, "CCSD(T) against ωB97M-V": {"on_each_member's_sign": {"agree": 2, "disagree": 0}, "on_each_pair's_order": {"agree": 1, "disagree": 0}, "mean_difference": 0.06, "mean_absolute_difference_as_percent_of_the_mean_size": 3.2, "mean_absolute_difference_in_changes_between_members_as_percent_of_their_mean_size": 9.5}}}, {"quantity": "the threshold at 0 K of dissociative ionisation, in eV", "methods_and_checks": ["A threshold is the least energy that an electron has to bring for the parts at rest, with no barrier or resonance calculated, and a negative one means that the step gives out energy. Single points in PySCF, in a triple-zeta basis with diffuse functions (quadruple zeta for CCSD(T)), on ωB97X-D3(BJ) structures, with a shared spin–orbit shift and, unless the value is vertical, zero-point energy. A member may never have been made. Each ion has the lowest form that any start reached. Other isomers weren't searched for, and may lie lower. The check that follows covers only the members that are marked as within it. On 16 measured thresholds of dissociative ionisation (of halomethanes, three hydrides and three carbonyls), ωB97M-V is off by a mean of 0.25 eV (2.1%), which passes the limit of 3% that was set beforehand, as do its trends."], "members": [{"member": "e⁻ + SiH2 → SiH⁺ + H + 2 e⁻", "ωB97M-V": 11.01, "PBE0-D3(BJ)": 11.16, "r²SCAN-D4": 11.31, "B2GP-PLYP-D3(BJ)": 11.01, "CCSD(T)": 11.16}, {"member": "e⁻ + SiH2(NHtBu) → SiH(NHtBu)⁺ + H + 2 e⁻", "ωB97M-V": 9.99, "PBE0-D3(BJ)": 9.97, "r²SCAN-D4": 10.01, "B2GP-PLYP-D3(BJ)": 9.94, "CCSD(T)": 10.09}, {"member": "e⁻ + SiH2(NHtBu)2 → SiH(NHtBu)2⁺ + H + 2 e⁻", "ωB97M-V": 9.12, "PBE0-D3(BJ)": 9.0, "r²SCAN-D4": 9.04, "B2GP-PLYP-D3(BJ)": 9.0}], "agreement": {"margin": 0.05, "all methods": {"on_each_member's_sign": {"agree": 3, "disagree": 0}, "on_each_pair's_order": {"agree": 3, "disagree": 0}}, "PBE0-D3(BJ) against ωB97M-V": {"on_each_member's_sign": {"agree": 3, "disagree": 0}, "on_each_pair's_order": {"agree": 3, "disagree": 0}, "mean_difference": 0.00333, "mean_absolute_difference_as_percent_of_the_mean_size": 1.0, "mean_absolute_difference_in_changes_between_members_as_percent_of_their_mean_size": 14.3}, "r²SCAN-D4 against ωB97M-V": {"on_each_member's_sign": {"agree": 3, "disagree": 0}, "on_each_pair's_order": {"agree": 3, "disagree": 0}, "mean_difference": 0.08, "mean_absolute_difference_as_percent_of_the_mean_size": 1.3, "mean_absolute_difference_in_changes_between_members_as_percent_of_their_mean_size": 20.1}, "B2GP-PLYP-D3(BJ) against ωB97M-V": {"on_each_member's_sign": {"agree": 3, "disagree": 0}, "on_each_pair's_order": {"agree": 3, "disagree": 0}, "mean_difference": -0.0567, "mean_absolute_difference_as_percent_of_the_mean_size": 0.6, "mean_absolute_difference_in_changes_between_members_as_percent_of_their_mean_size": 6.3}, "CCSD(T) against ωB97M-V": {"on_each_member's_sign": {"agree": 2, "disagree": 0}, "on_each_pair's_order": {"agree": 1, "disagree": 0}, "mean_difference": 0.125, "mean_absolute_difference_as_percent_of_the_mean_size": 1.2, "mean_absolute_difference_in_changes_between_members_as_percent_of_their_mean_size": 4.9}}}, {"quantity": "the threshold at 0 K of dissociative attachment, with the electron on what remains, in eV", "methods_and_checks": ["A threshold is the least energy that an electron has to bring for the parts at rest, with no barrier or resonance calculated, and a negative one means that the step gives out energy. Single points in PySCF, in a triple-zeta basis with diffuse functions (quadruple zeta for CCSD(T)), on ωB97X-D3(BJ) structures, with a shared spin–orbit shift and, unless the value is vertical, zero-point energy. A member may never have been made. Each ion has the lowest form that any start reached. Other isomers weren't searched for, and may lie lower. Thresholds of attachment aren't checked against measurements."], "members": [{"member": "e⁻ + SiH2 → SiH⁻ + H", "ωB97M-V": 2.15, "PBE0-D3(BJ)": 1.74, "r²SCAN-D4": 1.65, "B2GP-PLYP-D3(BJ)": 2.0, "CCSD(T)": 2.0}, {"member": "e⁻ + SiH2(NHtBu) → SiH(NHtBu)⁻ + H", "ωB97M-V": 2.11, "PBE0-D3(BJ)": 2.1, "r²SCAN-D4": 2.14, "B2GP-PLYP-D3(BJ)": 2.19, "CCSD(T)": 2.11}, {"member": "e⁻ + SiH2(NHtBu)2 → SiH(NHtBu)2⁻ + H", "ωB97M-V": 2.92, "PBE0-D3(BJ)": 2.86, "r²SCAN-D4": 2.89, "B2GP-PLYP-D3(BJ)": 2.97}], "agreement": {"margin": 0.05, "all methods": {"on_each_member's_sign": {"agree": 3, "disagree": 0}, "on_each_pair's_order": {"agree": 2, "disagree": 0, "too_close_to_tell": 1}}, "PBE0-D3(BJ) against ωB97M-V": {"on_each_member's_sign": {"agree": 3, "disagree": 0}, "on_each_pair's_order": {"agree": 2, "disagree": 0, "too_close_to_tell": 1}, "mean_difference": -0.16, "mean_absolute_difference_as_percent_of_the_mean_size": 6.7, "mean_absolute_difference_in_changes_between_members_as_percent_of_their_mean_size": 49.4}, "r²SCAN-D4 against ωB97M-V": {"on_each_member's_sign": {"agree": 3, "disagree": 0}, "on_each_pair's_order": {"agree": 2, "disagree": 0, "too_close_to_tell": 1}, "mean_difference": -0.167, "mean_absolute_difference_as_percent_of_the_mean_size": 7.8, "mean_absolute_difference_in_changes_between_members_as_percent_of_their_mean_size": 65.4}, "B2GP-PLYP-D3(BJ) against ωB97M-V": {"on_each_member's_sign": {"agree": 3, "disagree": 0}, "on_each_pair's_order": {"agree": 2, "disagree": 0, "too_close_to_tell": 1}, "mean_difference": -0.00667, "mean_absolute_difference_as_percent_of_the_mean_size": 3.9, "mean_absolute_difference_in_changes_between_members_as_percent_of_their_mean_size": 28.4}, "CCSD(T) against ωB97M-V": {"on_each_member's_sign": {"agree": 2, "disagree": 0}, "on_each_pair's_order": {"agree": 0, "disagree": 0, "too_close_to_tell": 1}, "mean_difference": -0.075, "mean_absolute_difference_as_percent_of_the_mean_size": 3.5, "mean_absolute_difference_in_changes_between_members_as_percent_of_their_mean_size": null}}}]}